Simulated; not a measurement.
{"formula": "BaAg2Au9", "space_group": "R-3m", "property": "Bader charges", "method": {"name": "r²SCAN, with Bader's analysis of the density", "program": "our DFT code", "known_error": "In our tests on over 100 crystals, our DFT code's and VASP's mean charges of an element differed by 0.01 e in the median, and by about 0.3 e at most, in perchlorates, where our DFT code's match a calculation with all the electrons."}, "notes": ["Sites are numbered by element in the order of the structure's list, and are given only where an element's atoms differ by 0.05 e or more.", "A Bader charge is not an oxidation state: in a salt it's usually smaller, and in an alloy it also counts how the atoms share the space.", "Our own script averages the atoms' charges, and gives any maximum of the density on a bond between two like atoms of a non-metal or metalloid to those atoms.", "Electrons between the atoms, as in an electride, count as an atom's unless the density has a maximum there.", "The values leave out spin–orbit coupling."], "structure": {"cell": {"a": 5.634, "c": 26.865}, "sites": [["Ba", "3a", 0, 0, 0], ["Ag", "6c", 0, 0, 0.1521], ["Au", "3b", 0, 0, 0.5], ["Au", "6c", 0, 0, 0.3337], ["Au", "18h", 0.1637, 0.8363, 0.2466]], "relaxed_in": "r²SCAN", "starting_structure": "a calculated one from the Alexandria database"}, "values": {"mean_charges_e": {"Ba": 1.41, "Ag": 0.26, "Au": -0.21}, "charges_of_unlike_sites_e": {"Au1": -0.14, "Au2": -0.28, "Au3": -0.2}, "mean_basin_volumes_Å3": {"Ba": 23.7, "Ag": 20.0, "Au": 20.3}}, "ground_state": {"method": "r²SCAN", "program": "our DFT code", "energy_above_hull_meV_per_atom": 46, "magnetic_order": "none"}, "run_times": {"this_property": ["Our DFT code, r²SCAN single point with Bader charges (12 atoms, 392 k-points): 52 s on 4 vCPUs (Intel Xeon)."]}}